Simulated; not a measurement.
{"formula": "MnNiIr6", "space_group": "P4/mmm", "property": "optical response and colour of a metal", "method": {"name": "r²SCAN", "program": "dft", "known_error": "In our tests on 21 metals, its reflectance near 633 nm missed the measured one by 4 percentage points in the median, but by 19 to 28 in copper, TiN and AuAl₂, and in an earlier test by 38 in VN."}, "notes": ["The spectrum is that of independent particles, without local fields or spin–orbit coupling. The free electrons' damping isn't calculated, but taken as 0.1 eV. The transitions between bands are smeared by 0.1 eV, and their lifetimes, which would smooth peaks and dips, are left out.", "A reflectance is a flat surface's at normal incidence, and the colour is that of its mirror reflection in daylight. They and ε are means over polarisations. The film is free-standing and has that mean ε, and the sunlight is AM1.5G. The sphere is far smaller than the wavelength, and a value for a range is a mean over photon energy. The dip is the lowest clear local minimum from 390 to 750 nm, and its place is only rough.", "These are the figures of the magnetic order that is given, and can change much with that order. The plasma energy and colour can be far off if the moments are false.", "The lowest plasmon is taken as the first energy at which ε₁ rises through zero with an ε₂ under 2, or under 5 if that zero is sharp.", "The remaining notes are on the crystal's structure and ground state.", "r²SCAN can give a metal moments that are too large, or that the real one lacks, and can choose the wrong order."], "values": {"unscreened_plasma_energy_of_free_electrons_eV": 6.13, "least_unscreened_plasma_energy_over_polarisations_eV": 5.98, "polarisation_of_plasmon_and_onset": "none, as they are those of the mean ε", "lowest_plasmon_eV": null, "interband_onset_eV": null, "reflectance_percent": {"450 nm": 74, "550 nm": 71, "633 nm": 70, "650 nm": 70}, "permittivity_at_633_nm": {"ε1": -12, "ε2": 43}, "dip_in_reflectance": {"wavelength_nm": 690, "reflectance_percent": 69}, "interband_ε2": {"0.5 eV": 157, "0.75 eV": 100, "1 eV": 65, "1.25 eV": 58, "1.5 eV": 47, "2 eV": 42, "3 eV": 19, "5 eV": 7.4}, "plasmonic_quality_−ε1/ε2_at_633_nm": 0.27, "colour_CIELAB": {"L*": 88, "a*": 0, "b*": -2, "C*": 2}, "sunlight_absorbed_by_an_opaque_piece_percent": 25, "daylight_through_a_10_nm_film_percent": 8, "width_of_hyperbolic_range_eV": 0.0, "absorption_of_a_small_sphere_in_water_um2_per_um3": {"400 to 700 nm": 7.2, "700 to 1350 nm": 2.5}, "mean_interband_ε2_from_800_to_2500_nm": 79}, "structure": {"cell": {"a": 5.38, "c": 3.788}, "sites": [["Mn", "1a", 0, 0, 0], ["Ni", "1c", 0.5, 0.5, 0], ["Ir", "2f", 0, 0.5, 0], ["Ir", "4k", 0.2521, 0.2521, 0.5]], "relaxed_in": "r²SCAN", "starting_structure": "a calculated one from the Alexandria database"}, "ground_state": {"method": "r²SCAN", "program": "dft", "energy_above_hull_meV_per_atom": 62, "magnetic_order": "ferrimagnetic"}, "notes_on_the_results": {"notes": ["The free electrons' plasma energy is 6.13 eV (6.2 across c and 6.0 along c). The mean ε₁ first rises through zero at 8.73 eV, but with an ε₂ of 3.4 that is too damped to count as a plasmon. With such a loss a zero counts only if its width is under a fifth of its energy, and this one's width is 4.63 eV. The mean ε has no plasmon up to 24 eV.", "The mean ε₂ of the transitions between bands is already over 1 at 0.3 eV, the lowest energy that is looked at, so no onset is given.", "The absorption of a small sphere of it in water has no strong, clear peak between 0.5 and 5 eV, but rises to 60 μm² per μm³ by 5 eV. The sphere's plasmon needs ε₁ near −3.5 and a small ε₂."]}, "run_times": {"this_property": ["r²SCAN single point with independent-particle optics (8 atoms, 784 k-points, 392-point k-mesh for the optics, 147 bands, k·p interpolation between the k-points, spin-polarised): 3.4 min on 4 vCPUs (Intel Xeon)."]}}